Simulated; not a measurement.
{"formula": "CsCdPuS3", "space_group": "Cmcm", "property": "magnetic ordering temperature, exchange couplings and magnons", "method": {"name": "r²SCAN+rVV10 fit to collinear orders' energies, with a classical Monte Carlo", "program": "The DFT code and UppASD 6.0.2", "known_error": "Our tests had too few crystals with such spins to give its error."}, "notes": ["These values belong to the calculated collinear order, which may well not be the real one, and another order would have others.", "The couplings are from the energies of collinear orders, with the relaxed crystal held. 12 runs were made, in cells of up to 24 atoms. The k-meshes have 32 to 81 points.", "The Curie–Weiss temperature is much rougher than an ordering temperature, and can have the wrong sign where couplings compete.", "With the same couplings, quantum spins S would have mean-field and Curie–Weiss temperatures (S + 1)/S times as large as these classical ones.", "The remaining notes are on the crystal's structure and ground state.", "A partly filled 5f shell has several states in r²SCAN, and a calculation can end in one that is up to 0.1 eV per atom above the lowest, with another gap and another ranking of the magnetic orders.", "r²SCAN puts the filled 5f levels of plutonium too high and the empty ones too low, so the real gap may be much wider than r²SCAN's.", "r²SCAN+rVV10 can choose the wrong magnetic order, or give one to a crystal that really has none."], "caution": "Some of these results are doubtful; see the notes after them.", "structure": {"cell": {"a": 4.204, "b": 15.216, "c": 10.927}, "sites": [["Cs", "4c", 0, 0.2607, 0.25], ["Cd", "4c", 0, 0.5428, 0.25], ["Pu", "4a", 0, 0, 0], ["S", "4c", 0, 0.9438, 0.25], ["S", "8f", 0, 0.3813, 0.5489]], "relaxed_in": "r²SCAN+rVV10", "starting_structure": "a calculated one from the Alexandria database"}, "values": {"curie_temperature_K": null}, "ground_state": {"method": "r²SCAN+rVV10", "program": "dft", "energy_above_hull_meV_per_atom": 1, "magnetic_order": "ferromagnetic", "kind_of_order_is_decided_in_this_method": false}, "notes_on_the_results": {"notes": ["The fit is too poor for any of the figures below to be given as a value. Such a misfit comes from couplings of more than two spins, from orbitals that are filled differently in different orders, or from longer couplings than could be fitted.", "They are fitted to E = −Σ J e·e over pairs of unit vectors, so a positive J favours parallel spins. There are 4 couplings, out to 7.9 Å, which take in those of longer bonds. Of the couplings, 1 is too small to tell from none, and taken as none. The model lacks a coupling between spins two steps apart along a row of neighbours, at 8.4 Å, which no order in a merely doubled cell can show. The fit misses the energies by 2.1 meV per spin, where those energies span 17 meV per spin. The spins are Pu 5.0 μB, by the orders' net moments. Spin–orbit coupling is left out, and the functional describes the f moments of Pu badly, so what follows may be far from the truth.", "The chief couplings in meV, each with the first atom's number of such neighbours: Pu–Pu +2.62 (2 at 4.20 Å), +5.10 (2 at 5.46 Å), +1.45 (4 at 6.89 Å).", "All of one atom's couplings add up to: Pu +21.2 meV.", "In the model this order is stable against every small turn, so no spiral, canting or other order lies lower.", "In a classical Monte Carlo (UppASD) it orders at 39 K, against 82 K in mean field. In one direction its order has next to no stiffness, since its layers or chains are hardly coupled or since couplings cancel, and a lone layer or chain of such spins never quite orders. So the Monte Carlo's figure is only an estimate: the temperature at which the order spreads across the finite sample that was simulated, or across one of its layers. Whether and where the real crystal orders would depend on its anisotropy and on quantum fluctuations, which are left out. The Curie–Weiss temperature is +82 K for these classical spins.", "Magnons, by UppASD's linear spin-wave theory without anisotropy: their band is 13 meV wide, and some spins twist almost freely, at least in one direction, so no stiffness is given for the long waves.", "The remaining notes are on the crystal's structure and ground state.", "The ground state's moments on plutonium are the spins alone, without the orbital moments that spin–orbit coupling brings. The real moments on plutonium, and their order, may be quite different, or they may vanish.", "The magnetic order is undecided, since the lowest states are too close to rank with confidence."]}, "run_times": {"this_property": ["r²SCAN+rVV10 single point, 12 runs (spin-polarised): from 18 s (12 atoms, 81 k-points) to 2.2 min (24 atoms, 36 k-points) on 16 vCPUs, summing to 16 min.", "UppASD, classical Heisenberg Monte Carlo temperature scan with the model's ground state and spin waves (2 spins and 8 couplings per cell, supercells of some thousands of spins): 28 s on 16 vCPUs (Intel Xeon).", "Together these used 4.5 vCPU-hours."]}}